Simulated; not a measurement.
{"property": "core-level binding energies and their shifts (XPS)", "surface": "bare Co(0001)", "species": "What this step leaves on the surface.", "step": "Further dissociation, on bare Co(0001): first SiH₂Cl₂ dissociates at its bond to Cl; and in this step the fragment gives Cl to the face", "equation": "SiH₂Cl* → SiH₂* + Cl*", "notation": "A star marks what is bound to the surface.", "molecules": ["SiH₂Cl₂, dichlorosilane (DCS)"], "structure_from": "r²SCAN+rVV10 in our DFT code relaxed it, after a search with a learned potential. In that functional the step's energy is -0.31 eV, where a negative one is downhill. That doesn't show that the step occurs, and the product may have lower forms.", "series": ["Core levels after a step on several surfaces: first SiH₂Cl₂ dissociates at its bond to Cl; and in this step the fragment gives Cl to the face, changing the surface", "Core levels after a step on bare Co(0001): SiH₂Cl₂ loses one Cl after another, the first as it arrives from the gas, changing the number of ligands already lost"], "slab": "The slab was cut from the bulk crystal, with 4 atomic layers. The lowest 2 are held at the bulk's places. Here its cell has 64 Co, Si, 2 H and 2 Cl in all, on 0.84 nm², which makes 1.19 of the added species per nm².", "definition": "A binding energy is the energy that takes one electron out of that atom's core shell, with the other electrons relaxed and the nuclei held, as in the main line of an X-ray photoelectron spectrum (XPS). It counts from the Fermi level. For a shift from a gas, the clean face's work function is added. A shift is this line less the other, so that a positive one is a higher binding energy. Its initial-state part is the change in the depth of the shell's Kohn–Sham level without a hole, and its final-state part is the rest, which is negative where the hole is better screened. Satellites, multiplets and vibrations are left out.", "method": "Plane-wave PAW DFT in VASP 6.6.1, in r²SCAN, RPBE and PBEsol, all on that one structure, with a cutoff of 450 eV, real-space projectors, Gaussian smearing of 0.15 eV, a shifted 3×3 mesh, and the Coulomb kernel cut off across the vacuum. The PAW files are Co, Si_GW, H and Cl_GW. Each energy is the difference of two self-consistent total energies, with and without the hole (ΔSCF). The hole is spherical and has no spin, and the rest of the core is frozen. The runs are spin-polarised, with a free moment. The electron goes to the Fermi level. Our own classical correction, for a charge and its mirror image with the calculated dipole, takes out the repulsion of the hole's periodic images. Charges are Bader's, from critic2, and count the hole's own. They're only a rough guide to a shift, since a hole makes its atom's basin swell, and the border between two atoms of one element moves easily. So a species' gain of Bader electrons overstates what the hole draws from the slab, most of all where its atom is bonded to the surface. A bond here is a distance within about 0.4 Å of the sum of two covalent radii. For H that is 0.3 Å, so a line's fragment may be named without an H that bridges to the surface.", "scale": "The calculation gives only differences, so each functional is made to match one measured line of each element, which no shift depends on: Si 2p3/2 at 107.1 eV in SiH4 gas (our estimate from the 107.3 eV that Ozaki et al., 2016 give for Si 2p, which we take for the doublet's centre); Cl 2p3/2 at 207.39 eV in HCl gas (as given by Beach, 1985); Co 2p3/2 at 778.06 eV from the Fermi level in CoTe₂ (as given by Shelke et al., 2025).", "known_errors": "Our lab check was on faces of metals, clean and with atoms or small molecules. r²SCAN missed 19 measured shifts of the substrate's own top atoms by 0.07 eV on average, or 20% of their mean size (RPBE by 0.06 eV and PBEsol by 0.06 eV), and by 0.1 at most, and had the right sign in 15 of the 15 of 0.2 eV or more. It missed 34 binding energies by 0.20 eV on average, or 0.05% (RPBE by 0.26 eV and PBEsol by 0.27 eV), and by 0.7 at most. In a change of those from one species or surface to another it missed by 0.29 eV, or 23% of the changes' mean size. That met our own marks. It had no case like this one, with such a species on this sort of substrate, so these values' errors may be larger. The scale of Co is set in a metallic crystal, and carries over to other materials less well. On such scales r²SCAN's binding energies of gases were off from measurements by -0.1 to +0.1 eV for Sn, -1.2 to -0.3 eV for Ti, -1.1 to -0.3 eV for Cr, +0.3 to +0.4 eV for Fe and +0.2 to +0.9 eV for Co (at most 0.3%), and no other element was tested. A distance between such a line and another element's has that error too, and shifts between like compounds should be surer. On the molecules by which we chose the PAW files, r²SCAN's shifts differed on average from those of all-electron PySCF, whose whole core relaxes, by 0.18 eV for Si (7%; 6 molecules; 0.11 eV in the final-state part alone), 0.09 eV for Cl (3%; 7 molecules; 0.03 eV in the final-state part alone) and 0.04 eV for Co (5%; 2 molecules; 0.17 eV in the final-state part alone). In tests on Al, Cu or Ru, a line moved by 0.02 eV on average and 0.07 at most with the holes twice as far apart, at the same coverage (6 holes, in PBEsol); by 0.01 eV on average and 0.02 at most with a finer k-mesh (6 holes, in PBEsol); by 0.04 eV on average and 0.14 at most with a cutoff of 600 eV and exact projectors (6 holes, in r²SCAN). At the top of a tall species the holes' distance moved one by 0.11 eV. No thicker slab of a metal was tested. No shift of a surface species from a free molecule was checked against measurements, and such a one also has the error of the face's vacuum level. The lines are for this coverage, and include the field of the species in the other cells. In three PBEsol tests outside metals, a quarter of the coverage moved a line by 0.14 to 0.37 eV, or 14 to 27% of the species' change to the vacuum level. A line also depends on its structure: bonds 0.02 Å shorter moved one molecule's Hf 4f by 0.22 eV.", "substrate": {"about": "Its own lines are of a hole in a supercell of 36 atoms of the bulk crystal, at the slab's calculated lattice. The scales' crystals have lattices of their own, so even a pure metal's line can differ a little from the one that sets its scale.", "binding_energy_eV": {"Co 2p3/2": {"r²SCAN": 778.42, "RPBE": 778.29, "PBEsol": 778.35}}, "clean_face's_work_function_eV": {"r²SCAN": 5.01, "RPBE": 4.78, "PBEsol": 5.1}, "work_function_with_the_species_in_r²SCAN_eV": 4.69}, "lines": [{"line": "Si 2p3/2", "atom": "Si1", "which_is": "Si in SiH2, bonded to 2 H, and to 3 Co of the surface", "atoms_like_it_with_itself": 1, "bond_lengths_ang": {"H": [1.49, 1.67], "surface Co": [2.24, 2.25, 2.25]}, "height_over_the_clean_face's_outermost_heavy_atom_ang": 1.7, "binding_energy_eV": {"r²SCAN": 99.14, "RPBE": 99.26, "PBEsol": 99.35}, "shifts": [{"from": "free SiH2Cl2's Si bonded to 2 H and 2 Cl", "eV": {"r²SCAN": -4.7, "RPBE": -4.65, "PBEsol": -4.28}, "initial-state_part_in_r²SCAN_eV": -0.84, "final-state_part_in_r²SCAN_eV": -3.86}], "in_r²SCAN": {"bader_charge_without_and_with_the_hole_e": [1.3, 0.22], "species'_gain_of_bader_electrons_with_the_hole": 1.45, "correction_for_the_hole's_images_already_included_eV": 0.0}}, {"line": "Cl 2p3/2", "atom": "Cl2", "which_is": "Cl, bonded to 3 Co of the surface", "atoms_like_it_with_itself": 2, "bond_lengths_ang": {"surface Co": [2.3, 2.37, 2.38]}, "height_over_the_clean_face's_outermost_heavy_atom_ang": 1.9, "binding_energy_eV": {"r²SCAN": 198.64, "RPBE": 198.65, "PBEsol": 198.67}, "shifts": [{"from": "free SiH2Cl2's Cl bonded to Si", "eV": {"r²SCAN": -2.8, "RPBE": -2.95, "PBEsol": -2.68}, "initial-state_part_in_r²SCAN_eV": 0.58, "final-state_part_in_r²SCAN_eV": -3.38}], "in_r²SCAN": {"bader_charge_without_and_with_the_hole_e": [-0.55, -0.05], "species'_gain_of_bader_electrons_with_the_hole": 0.59, "correction_for_the_hole's_images_already_included_eV": -0.01}}, {"line": "Co 2p3/2", "atom": "Co3", "which_is": "surface Co bonded to H and 9 Co, and to Si of the species", "atoms_like_it_with_itself": 1, "bond_lengths_ang": {"H": [1.63], "Co": "2.42 to 2.55", "species Si": [2.24]}, "height_over_the_clean_face's_outermost_heavy_atom_ang": 0.1, "doubt": "The atom has a moment, so its measured line is split by the hole's spin, and this is only about the mean of those parts.", "binding_energy_eV": {"r²SCAN": 778.4, "RPBE": 778.29, "PBEsol": 778.33}, "shifts": [{"from": "the substrate's own line", "eV": {"r²SCAN": -0.02, "RPBE": 0.0, "PBEsol": -0.02}, "initial-state_part_in_r²SCAN_eV": -0.13, "final-state_part_in_r²SCAN_eV": 0.11}], "in_r²SCAN": {"bader_charge_without_and_with_the_hole_e": [-0.04, -0.11], "moment_without_and_with_the_hole_muB": [1.54, 0.37], "correction_for_the_hole's_images_already_included_eV": 0.0}}, {"line": "Co 2p3/2", "atom": "Co4", "which_is": "surface Co bonded to 9 Co, and to Si of the species", "atoms_like_it_with_itself": 2, "bond_lengths_ang": {"Co": "2.40 to 2.52", "species Si": [2.25]}, "height_over_the_clean_face's_outermost_heavy_atom_ang": 0.0, "doubt": "The atom has a moment, so its measured line is split by the hole's spin, and this is only about the mean of those parts.", "binding_energy_eV": {"r²SCAN": 778.37, "RPBE": 778.21, "PBEsol": 778.24}, "shifts": [{"from": "the substrate's own line", "eV": {"r²SCAN": -0.05, "RPBE": -0.08, "PBEsol": -0.11}, "initial-state_part_in_r²SCAN_eV": -0.13, "final-state_part_in_r²SCAN_eV": 0.08}], "in_r²SCAN": {"bader_charge_without_and_with_the_hole_e": [-0.18, -0.25], "moment_without_and_with_the_hole_muB": [1.59, 0.35], "correction_for_the_hole's_images_already_included_eV": 0.0}}, {"line": "Co 2p3/2", "atom": "Co5", "which_is": "surface Co bonded to 9 Co, and to Cl of the species", "atoms_like_it_with_itself": 6, "bond_lengths_ang": {"Co": "2.39 to 2.54", "species Cl": [2.34]}, "height_over_the_clean_face's_outermost_heavy_atom_ang": 0.1, "doubt": "The atom has a moment, so its measured line is split by the hole's spin, and this is only about the mean of those parts.", "binding_energy_eV": {"r²SCAN": 778.31, "RPBE": 778.12, "PBEsol": 778.17}, "shifts": [{"from": "the substrate's own line", "eV": {"r²SCAN": -0.1, "RPBE": -0.17, "PBEsol": -0.18}, "initial-state_part_in_r²SCAN_eV": -0.12, "final-state_part_in_r²SCAN_eV": 0.02}], "in_r²SCAN": {"bader_charge_without_and_with_the_hole_e": [0.14, 0.01], "moment_without_and_with_the_hole_muB": [1.87, 0.53], "correction_for_the_hole's_images_already_included_eV": 0.0}}], "agreement_of_the_functionals": {"shifts_whose_sign_they_agree_on": 3, "shifts_whose_sign_they_disagree_on": 0, "other_shifts_within_0.1_eV_of_zero_in_one_or_more": 2, "their_mean_span": "0.17 eV, or 11% of the shifts' mean size"}, "clean_face's_top_atoms'_binding_energies_in_r²SCAN_eV": ["Co bonded to 9 Co, 0.0 Å deep: 778.28", "Co bonded to 12 Co, 1.9 Å deep: 778.47"], "structure": {"about": "In Å, with z along the outward normal. The atoms with lines are numbered, and the rest of the species and the slab's nearest atoms follow.", "cell_ang": [[9.853, 0.0, 0.0], [-4.927, 8.533, 0.0], [0.0, 0.0, 20.0]], "atoms": ["Si1 0.00 0.00 0.00", "Cl2 -2.56 -2.97 0.16", "Co3 0.04 -1.50 -1.66", "Co4 1.24 0.71 -1.74", "Co5 1.27 -7.87 -1.68", "H 0.14 -1.67 -0.04", "H 0.01 0.16 1.48", "Cl 0.00 -7.13 0.14", "Co -1.25 0.70 -1.74", "Co -3.75 -3.62 -1.70", "Co 0.00 -5.68 -1.69", "Co -1.28 -7.87 -1.68", "Co -1.23 -3.62 -1.69", "Co -2.48 -1.41 -1.63", "Co 2.47 1.39 -3.68", "Co 1.21 -0.74 -3.66", "Co -0.01 1.39 -3.69", "Co 2.43 2.80 -1.78", "Co -0.02 -2.87 -3.65", "Co 2.44 -7.14 -3.68", "Co 1.24 -9.28 -3.64", "Co 1.24 -3.60 -1.78", "Co -0.01 2.79 -1.74", "Co 2.47 -1.45 -1.76", "Co -0.01 -7.15 -3.64", "Co -1.23 -0.76 -3.63", "Co 2.48 -5.71 -1.77", "Co -0.03 -10.00 -1.77", "Co 1.22 3.53 -3.67", "Co -1.23 -9.27 -3.67", "Co 2.46 -2.87 -3.70", "Co 1.22 -5.02 -3.67"]}, "run_times": ["the ground state of a slab in VASP, in PBEsol and then RPBE and then r²SCAN (69 atoms): 4,442 s on 16 vCPUs (AMD EPYC).", "a core hole of a slab in VASP, in PBEsol and then RPBE and then r²SCAN, 5 runs (69 atoms): 3,583 to 5,379 s each on 16 vCPUs (AMD EPYC, Intel Xeon)."]}